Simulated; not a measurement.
{"formula": "Zr4ON", "space_group": "C2/c", "property": "electric field gradients and quadrupole couplings", "method": {"name": "r²SCAN", "program": "dft", "known_error": "In our tests on 74 crystals, 83 quadrupole couplings of various elements lay typically 10% from the measured ones, and within 25% four times in five, though small ones can be far off."}, "notes": ["The gradients are for atoms at rest. Vzz is the tensor's principal value of largest size. A coupling is the size of eQVzz/h, for the isotope's tabulated quadrupole moment Q (Stone, IAEA, INDC(NDS)-0833, 2021). A site's number counts its element's sites in the structure's order."], "caution": "Some of these results are doubtful; see the notes after them.", "structure": {"cell": {"a": 6.541, "b": 13.012, "c": 5.589, "beta": 125.64}, "sites": [["Zr", "8f", 0.2409, 0.0591, 0.2425], ["Zr", "8f", 0.2502, 0.1859, 0.7458], ["O", "4e", 0, 0.4413, 0.25], ["N", "4e", 0, 0.9357, 0.25]], "relaxed_in": "r²SCAN", "starting_structure": "a calculated one from the Alexandria database"}, "values": {"sites": {"Zr1": {"Vzz_1e21_V_per_m2": -3.11, "asymmetry": 0.86, "isotope": "91Zr", "quadrupole_coupling_size_MHz": 13.2, "highest_NQR_line_MHz": 3.58}, "Zr2": {"Vzz_1e21_V_per_m2": -4.56, "asymmetry": 0.56, "isotope": "91Zr", "quadrupole_coupling_size_MHz": 19.4, "highest_NQR_line_MHz": 5.53}, "O": {"Vzz_1e21_V_per_m2": 0.84, "asymmetry": 0.57, "isotope": "17O", "quadrupole_coupling_size_MHz": 0.519, "highest_NQR_line_MHz": 0.148}, "N": {"Vzz_1e21_V_per_m2": -0.91, "asymmetry": 0.4, "Vzz_axis": "towards a neighbouring Zr", "isotope": "14N", "quadrupole_coupling_size_MHz": 0.451, "highest_NQR_line_MHz": 0.383}}}, "ground_state": {"method": "r²SCAN", "program": "dft", "energy_above_hull_meV_per_atom": 127, "magnetic_order": "none"}, "notes_on_the_results": {"notes": ["By Löwdin's projections, N's p orbital along the axis of Vzz holds 1.42 electrons, and the two across it 1.39 each on average. These counts move charge from anions to cations, so they compare only between sites with like neighbours, and to about 0.03 electron. In our tests an imbalance of under 0.2 electron followed the gradient poorly.", "At Zr1, Zr2 and O, a coarser mesh of k-points may change the gradient by up to a quarter, or by 0.04 × 10²¹ V/m² where it is small.", "Where the asymmetry is near 1, Vzz's sign and axis say little.", "The remaining notes are on the crystal's structure and ground state.", "Another structure of this formula, one from Alexandria in space group I4_1md, lies 106 meV per atom below the crystal."]}, "run_times": {"this_property": ["r²SCAN single point with electric field gradients, 2 runs (12 atoms): 9 s (540 k-points) and 12 s (1,024 k-points) on 16 vCPUs (AMD EPYC).", "r²SCAN single point (12 atoms, 480 k-points): 18 s on 16 vCPUs (AMD EPYC).", "Together these used 10 vCPU-minutes."]}}